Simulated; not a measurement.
{"formula": "TlSCN", "space_group": "Pbcm", "property": "a calculation that gave no result", "of": {"calculation": "the phonons' Boltzmann equation", "settings": {"functional": "r2SCAN", "temperature": 300, "grain": 100}}, "method": {"name": "the phonons' Boltzmann equation, for the crystal as relaxed in r²SCAN", "program": "dft"}, "notes": ["The remaining notes are on the crystal's structure and ground state.", "The gap in r²SCAN is typically 20 to 30% too narrow, by our tests.", "With spin–orbit coupling a gap in r²SCAN is usually too narrow, so it needn't be nearer the real one than the gap without."], "structure": {"cell": {"a": 6.81, "b": 6.78, "c": 7.526}, "sites": [["Tl", "4c", 0.2083, 0.25, 0], ["C", "4d", 0.2382, 0.7193, 0.25], ["N", "4d", 0.118, 0.5937, 0.25], ["S", "4d", 0.4032, 0.8936, 0.25]], "relaxed_in": "r²SCAN", "starting_structure": "a calculated one from the Materials Cloud three-dimensional crystals database, as copied in the data set Massive Atomic Diversity"}, "ground_state": {"method": "r²SCAN", "program": "dft", "energy_above_hull_meV_per_atom": 165, "magnetic_order": "none"}, "notes_on_the_results": {"notes": ["The conductivity isn't settled, since the fitted force constants miss the harmonic forces by 6.1%, where the limit is 5%. That is a failure of the fit, which can come of displacing a loosely held atom too far, and isn't a finding about the crystal."]}, "run_times": {"this_calculation": ["Drawing of randomly displaced supercells: 2 s on 4 vCPUs (AMD EPYC).", "r²SCAN single point, 70 runs: from 7 s (64 atoms, 4 k-points) to 19 s (80 atoms, 2×2×2 k-mesh) on 16 vCPUs (AMD EPYC), summing to 12 min.", "r²SCAN single point, 20 runs: from 16 s to 21 s (both of those: 48 atoms, 4 k-points) on 4 vCPUs (AMD EPYC), summing to 6.3 min.", "r²SCAN DFPT permittivity and Born charges with their ground state (16 atoms, 48 k-points, further k-points of its own for the field's response): 20 s on 16 vCPUs (AMD EPYC).", "phono3py, harmonic phonons, after a fit of force constants to given forces (16 atoms, 567 q-points): 99 s on 16 vCPUs (AMD EPYC).", "Together these used 4.3 vCPU-hours."]}}